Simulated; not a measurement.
{"formula": "Ti2ON2", "space_group": "P1", "property": "spin–orbit splittings at the band edges", "method": {"name": "r²SCAN with spin–orbit coupling", "program": "dft", "known_error": "In our tests on 11 semiconductors with no atom heavier than tellurium, r²SCAN's split-off energies were typically 5% under the measured ones (in Carrier and Wei, arXiv:cond-mat/0403409), while its gaps are usually too narrow, and its spin splittings have had only one test against measurement (Sakano et al., arXiv:1205.3005)."}, "notes": ["The bands, and so the gap, were made self-consistent with spin–orbit coupling, with no atom moved.", "Coordinates of k are in the reciprocal axes of the conventional cell.", "The remaining notes are on the crystal's structure and ground state.", "The gap in r²SCAN is typically 20 to 30% too narrow, by our tests."], "structure": {"cell": {"a": 8.148, "b": 8.153, "c": 8.175, "alpha": 109.46, "beta": 109.44, "gamma": 109.37}, "sites": [["Ti", "1a", 0, 0, 0], ["Ti", "1a", 0.0002, 0.5174, 0.5075], ["Ti", "1a", 0.0313, 0.8027, 0.2447], ["Ti", "1a", 0.1999, 0.2565, 0.4529], ["Ti", "1a", 0.236, 0.9663, 0.7018], ["Ti", "1a", 0.2427, 0.4586, 0.2041], ["Ti", "1a", 0.2826, 0.7539, 0.0333], ["Ti", "1a", 0.4426, 0.7062, 0.7333], ["Ti", "1a", 0.4898, 0.0177, 0.4941], ["Ti", "1a", 0.4885, 0.4938, 0.9814], ["Ti", "1a", 0.5309, 0.2908, 0.2468], ["Ti", "1a", 0.7024, 0.2672, 0.9567], ["Ti", "1a", 0.7418, 0.5409, 0.7852], ["Ti", "1a", 0.7529, 0.0532, 0.2951], ["Ti", "1a", 0.7929, 0.7542, 0.5335], ["Ti", "1a", 0.96, 0.2215, 0.7483], ["O", "1a", 0.2614, 0.733, 0.2711], ["O", "1a", 0.5022, 0.9614, 0.7259], ["O", "1a", 0.5305, 0.5592, 0.2718], ["O", "1a", 0.5416, 0.7801, 0.036], ["O", "1a", 0.7166, 0.7829, 0.7631], ["O", "1a", 0.7145, 0.9499, 0.479], ["O", "1a", 0.7679, 0.2658, 0.2167], ["O", "1a", 0.9531, 0.2447, 0.0102], ["N", "1a", 0.0347, 0.7734, 0.9869], ["N", "1a", 0.0367, 0.0146, 0.7668], ["N", "1a", 0.2169, 0.4676, 0.9497], ["N", "1a", 0.2203, 0.7388, 0.7692], ["N", "1a", 0.2309, 0.52, 0.4547], ["N", "1a", 0.2649, 0.2314, 0.224], ["N", "1a", 0.2702, 0.0548, 0.5042], ["N", "1a", 0.4473, 0.2327, 0.957], ["N", "1a", 0.4538, 0.4597, 0.7233], ["N", "1a", 0.487, 0.0464, 0.263], ["N", "1a", 0.726, 0.276, 0.7203], ["N", "1a", 0.7543, 0.497, 0.5312], ["N", "1a", 0.7677, 0.5426, 0.0457], ["N", "1a", 0.9384, 0.9932, 0.2169], ["N", "1a", 0.9793, 0.7305, 0.4439], ["N", "1a", 0.9977, 0.2768, 0.5412]], "relaxed_in": "r²SCAN", "starting_structure": "a calculated one from the Materials Project"}, "values": {"r²SCAN_gap_without_the_coupling_eV": 1.3, "r²SCAN_gap_with_the_coupling_eV": 1.3, "valence_top_at": "near k = (0.12, −0.13, 0.12)", "conduction_bottom_at": "Γ", "valence_spin_splitting_meV": 4, "conduction_spin_splitting_meV": 0, "conduction_spin_splitting_coefficient_α_eV_Å": "under 0.05"}, "ground_state": {"method": "r²SCAN", "program": "dft", "energy_above_hull_meV_per_atom": 63, "magnetic_order": "none"}, "notes_on_the_results": {"notes": ["Without the coupling, neither edge is a threefold level that lies clear of the other bands, so no split-off energy is given.", "Spins at the valence edge: the band's two branches lie 3.6 meV apart. The edge lies 0.167 Å⁻¹ from Γ, where time reversal makes them meet, and 8.1 meV higher than the band there. That is more than the splitting, so the edge has been moved by something else, and no linear coefficient describes it.", "Spins at the conduction edge: the band's two branches lie within 1 meV of each other. Near Γ they have no splitting that is linear in k, or one with a coefficient under 0.05 eV Å."]}, "run_times": {"this_property": ["r²SCAN+SOC single point with band energies (40 atoms, 3×3×3 k-mesh, with a search for the band edges over many further k-points): 6.6 min on 16 vCPUs (Intel Xeon)."]}}